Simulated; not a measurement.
{"formula": "Ni31Si12", "space_group": "P321", "property": "the elastic constants, and the bulk, shear and Young's moduli, in a hybrid", "method": {"name": "small strains in a hybrid, starting from the crystal as relaxed in r²SCAN0", "program": "dft", "run_in": "r²SCAN0", "in_general": "The crystal is strained slightly along each independent direction, in the hybrid that relaxed it and its own magnetic order. Each cell's atoms are relaxed on a coarse k-mesh, and r²SCAN's change of stress on a fine one corrects for that, except in a magnetic or correlated insulator, or where a strain nearly closes r²SCAN's gap. The moduli are Hill's means at 0 K. The DFT code relaxes the crystal and each strained cell's atoms, and gives the stresses. Our own scripts combine them and fit the constants.", "caveats": ["Those differ slightly, which adds to the error of any difference between the runs, and can by itself fail a check."]}, "caution": "Some of these results are doubtful; see the notes after them.", "structure": {"cell": {"a": 6.567, "c": 12.236}, "sites": [["Ni", "1a", 0, 0, 0], ["Ni", "2c", 0, 0, 0.4014], ["Ni", "2d", "1/3", "2/3", 0.0621], ["Ni", "2d", "1/3", "2/3", 0.5752], ["Ni", "6g", 0.0327, 0.3588, 0.1939], ["Ni", "6g", 0.0402, 0.7036, 0.7005], ["Ni", "6g", 0.0595, 0.6961, 0.905], ["Ni", "6g", 0.0927, 0.4304, 0.4078], ["Si", "2c", 0, 0, 0.2004], ["Si", "2d", "1/3", "2/3", 0.2689], ["Si", "2d", "1/3", "2/3", 0.7921], ["Si", "3e", 0.3534, 0, 0], ["Si", "3f", 0.6952, 0, 0.5]], "relaxed_in": "r²SCAN0", "starting_structure": "a measured one from the Crystallography Open Database"}, "values": {"bulk_modulus_in_GPa": null, "shear_modulus_in_GPa": null, "Young's_modulus_in_GPa": null}, "notes_on_the_results": {"notes": ["There are no reliable elastic constants in r²SCAN0. A strained cell lies 21.7 meV per atom lower than it would if its stress were linear in the strain, so the stresses give no reliable elastic constants. That can happen where a strain lets an open shell's orbitals or spins settle into another state, or where the crystal is near an instability.", "A linear fit to the stresses all the same gives, in GPa, C₁₁ = 279, C₁₂ = 157, C₁₃ = 125, C₃₃ = 308, C₄₄ = 68.6, C₁₄ = −6.9 (atoms relaxed under strains of about 2%, x along a and y in the plane of a and b). Hill's mean of those gives a bulk modulus of 186 GPa and a shear modulus of 69.1 GPa. These numbers may be far off, and don't count as results."]}, "run_times": {"this_calculation": ["r²SCAN relaxation in a fixed cell for the elastic constants, 10 runs (43 atoms, 196 k-points, spin-polarised): from 14 min to 79 min (both of those: 5 steps) on 16 vCPUs, summing to 9.0 h.", "r²SCAN0 relaxation in a fixed cell for the elastic constants, 10 runs (43 atoms, 9 k-points, spin-polarised): from 91 min (12 steps) to 9.3 h (11 steps) on 32 vCPUs, summing to 55 h.", "r²SCAN single point for the elastic constants, 10 runs (43 atoms, 9 k-points, spin-polarised): 34 to 53 s each on 4 vCPUs (AMD EPYC), summing to 8.0 min.", "r²SCAN single point for the elastic constants, 10 runs (43 atoms, 196 k-points, spin-polarised): 9.0 to 72 min each on 16 vCPUs, summing to 5.5 h.", "Together these used 1992 vCPU-hours."]}}